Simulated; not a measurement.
{"formula": "ZnSnSbP", "space_group": "I2_12_12_1", "property": "phonon spectrum", "method": {"name": "harmonic phonons by finite displacements in r²SCAN+rVV10", "program": "The DFT code for the forces and phonopy 4.13 for the interpolation, with our own scripts for the force constants and sums", "known_error": "In our tests of r²SCAN on insulators without moments, the highest optical frequency at Γ, without any longitudinal shift, was typically 1.3% from the measured one (91 crystals) and the entropy at 298 K 1.2% (62), with nine in ten within about 6 and 4%, but one soft polar mode was 30% too low."}, "notes": ["The force constants are from frozen waves at 5 distinct wavevectors, on a superlattice that is at least 11 Å across.", "The band gap in r²SCAN+rVV10 is too small for Born charges, so the LO–TO splitting is left out near Γ, and the top of each band of modes may be too low. So may the highest frequency, and any gap between the bands may be too wide or not be real.", "The sums over the modes are given whether or not the crystal survives to each temperature, and leave out anharmonicity and thermal expansion.", "An instability between the calculated wavevectors could be missed, as could a weak one to a uniform strain.", "The Debye temperature is that of a Debye spectrum with the same mean frequency, and can lie far from the usual one, which rests on the sound waves.", "The dispersion's lines are in the reciprocal axes of the conventional cell, and run from Γ up to the wave that doubles the primitive cell. A point with * is interpolated, which is least sure for the lowest branches, and can make a real mode imaginary. Without the LO–TO splitting, its longitudinal modes may be too low at ζ = 0, and any interpolated point is less sure.", "Wavevectors q are in the reciprocal axes of the conventional cell.", "The values leave out spin–orbit coupling.", "The remaining notes are on the crystal's structure and ground state.", "The ground state's two gaps alone don't show whether spin–orbit coupling has inverted the bands.", "With spin–orbit coupling a gap in r²SCAN+rVV10 is usually too narrow, unless the bands are inverted, so it needn't be nearer the real one than the gap without."], "caution": "Some of these results are doubtful; see the notes after them.", "values": {"has_imaginary_modes": false, "highest_frequency_cm-1": 319, "optical_frequencies_at_gamma_cm-1": [60, 62, 76, 80, 81, 98, 159, 160, 172, 173, 185, 189, 192, 201, 202, 295, 298, 298, 301, 305, 308], "frequencies_at_zone_boundary_cm-1": {"q = (1/2, 1/2, 0)": [41, 42, 50, 51, 53, 67, 81, 82, 131, 140, 159, 168, 182, 188, 193, 196, 202, 202, 298, 299, 300, 302, 306, 309], "q = (0, 0, 1)": [44, 46, 55, 61, 63, 65, 65, 72, 100, 124, 171, 182, 184, 184, 189, 198, 206, 213, 296, 298, 299, 301, 301, 317], "q = (1/2, 0, 1/2)": [54, 59, 64, 64, 74, 75, 88, 88, 117, 123, 150, 157, 176, 180, 194, 194, 203, 206, 285, 288, 305, 307, 316, 317], "q = (0, 1/2, 1/2)": [54, 59, 62, 65, 74, 74, 88, 89, 110, 129, 154, 154, 175, 183, 191, 198, 201, 205, 281, 292, 303, 308, 315, 319]}, "dispersion_cm-1": {"(ζ, 0, 0)": {"ζ = 0": [0, 0, 0, 60, 62, 76, 80, 81, 98, 159, 160, 172, 173, 185, 189, 192, 201, 202, 295, 298, 298, 301, 305, 308], "ζ = 1/4*": [31, 39, 51, 67, 70, 72, 78, 82, 99, 147, 156, 174, 175, 177, 188, 194, 202, 203, 290, 291, 300, 307, 311, 313], "ζ = 1/2*": [53, 60, 60, 64, 75, 80, 83, 89, 115, 126, 145, 166, 171, 182, 191, 196, 203, 206, 283, 289, 306, 309, 314, 318], "ζ = 3/4*": [55, 56, 59, 62, 70, 72, 74, 76, 104, 129, 154, 176, 177, 183, 190, 201, 207, 207, 287, 296, 303, 305, 310, 317], "ζ = 1": [44, 46, 55, 61, 63, 65, 65, 72, 100, 124, 171, 182, 184, 184, 189, 198, 206, 213, 296, 298, 299, 301, 301, 317]}, "(0, ζ, 0)": {"ζ = 0": [0, 0, 0, 60, 62, 76, 80, 81, 98, 159, 160, 172, 173, 185, 189, 192, 201, 202, 295, 298, 298, 301, 305, 308], "ζ = 1/4*": [32, 40, 53, 67, 71, 71, 75, 86, 97, 149, 157, 172, 173, 181, 186, 194, 201, 203, 285, 294, 301, 308, 311, 312], "ζ = 1/2*": [55, 59, 60, 64, 76, 78, 84, 89, 109, 133, 145, 162, 172, 188, 189, 198, 200, 206, 281, 293, 304, 310, 313, 318], "ζ = 3/4*": [53, 55, 60, 63, 69, 71, 73, 78, 105, 129, 156, 168, 179, 189, 190, 199, 206, 208, 288, 295, 301, 306, 313, 314], "ζ = 1": [44, 46, 55, 61, 63, 65, 65, 72, 100, 124, 171, 182, 184, 184, 189, 198, 206, 213, 296, 298, 299, 301, 301, 317]}, "(0, 0, ζ)": {"ζ = 0": [0, 0, 0, 60, 62, 76, 80, 81, 98, 159, 160, 172, 173, 185, 189, 192, 201, 202, 295, 298, 298, 301, 305, 308], "ζ = 1/4*": [13, 16, 29, 62, 62, 74, 78, 78, 93, 162, 163, 169, 175, 179, 191, 198, 200, 203, 294, 297, 300, 301, 305, 309], "ζ = 1/2*": [28, 29, 57, 60, 64, 69, 72, 74, 83, 155, 167, 172, 178, 180, 191, 199, 204, 206, 294, 297, 300, 301, 307, 311], "ζ = 3/4*": [39, 40, 57, 63, 65, 66, 67, 75, 85, 137, 170, 180, 181, 183, 190, 198, 206, 212, 296, 296, 299, 301, 305, 315], "ζ = 1": [44, 46, 55, 61, 63, 65, 65, 72, 100, 124, 171, 182, 184, 184, 189, 198, 206, 213, 296, 298, 299, 301, 301, 317]}}, "density_of_states": {"bin_width_cm-1": 20, "percent_of_modes": [0, 1, 11, 17, 6, 2, 3, 8, 6, 13, 9, 0, 0, 0, 9, 16]}, "mean_frequency_cm-1": 169, "mean_frequency_by_element_cm-1": {"Zn": 143, "Sn": 131, "Sb": 129, "P": 273}, "debye_temperature_of_the_mean_frequency_K": 324, "widest_gap_cm-1": 68, "branch_groups": [{"branches": 18, "range_cm-1": [0, 213], "kinetic_energy_percent": {"Sb": 33, "Sn": 31, "Zn": 31}}, {"branches": 6, "range_cm-1": [281, 319], "kinetic_energy_percent": {"P": 85}}], "zero_point_energy_meV_per_atom": 31.4, "vibrational_free_energy_meV_per_atom": {"50 K": 31, "100 K": 26, "200 K": 4, "298 K": -27, "600 K": -168, "1000 K": -413}, "vibrational_entropy_J_per_K_mol_atoms": {"50 K": 5.2, "100 K": 13.4, "200 K": 26.6, "298 K": 35.5, "600 K": 52.3, "1000 K": 64.9}, "isochoric_heat_capacity_J_per_K_mol_atoms": {"50 K": 8.4, "100 K": 15.7, "200 K": 21.6, "298 K": 23.3, "600 K": 24.5, "1000 K": 24.8}, "isochoric_specific_heat_at_298_K_J_per_g_K": 0.276, "mean_on_site_force_constant_N_per_m": {"Zn": 97, "Sn": 158, "Sb": 149, "P": 146}, "rms_displacement_along_one_axis_at_298_K_Å": {"Zn": 0.114, "Sn": 0.101, "Sb": 0.101, "P": 0.098}, "rms_displacement_along_one_axis_at_0_K_Å": {"Zn": 0.049, "Sn": 0.039, "Sb": 0.039, "P": 0.051}, "rms_displacement_by_axis_at_298_K_Å": {"Zn": {"a": 0.116, "b": 0.115, "c": 0.113}, "Sn": {"a": 0.102, "b": 0.101, "c": 0.099}, "Sb": {"a": 0.102, "b": 0.104, "c": 0.097}, "P": {"a": 0.097, "b": 0.098, "c": 0.1}}}, "structure": {"cell": {"a": 5.919, "b": 5.958, "c": 12.005}, "sites": [["Zn", "4c", 0, 0.25, 0.1041], ["Sn", "4c", 0, 0.25, 0.6178], ["Sb", "4a", 0.2104, 0, 0.25], ["P", "4b", 0.25, 0.487, 0]], "relaxed_in": "r²SCAN+rVV10", "starting_structure": "a calculated one from the Open Quantum Materials Database"}, "ground_state": {"method": "r²SCAN+rVV10", "program": "dft", "energy_above_hull_meV_per_atom": 56, "magnetic_order": "none"}, "notes_on_the_results": {"notes": ["With so small a gap the electrons are smeared by 0.15 eV, as a metal's are, which can put some of them across it.", "The zone's boundary is listed only where a wave doubles the cell. The softest mode there has 58% of its kinetic energy on Sb, 27% on Sn and 15% on Zn.", "The remaining notes are on the crystal's structure and ground state.", "In r²SCAN+rVV10, a gap as narrow as this crystal's is often half the real one, or less."]}, "run_times": {"this_property": ["r²SCAN+rVV10 single point, 59 runs: from 16 s (8 atoms, 512 k-points) to 92 s (16 atoms, 256 k-points) on 16 vCPUs, summing to 47 min.", "phonopy, phonon spectrum and thermal properties from given force constants (8 atoms): 2 s on 4 vCPUs (AMD EPYC).", "phonopy, phonon density of states from given force constants (8 atoms): 2 s on 4 vCPUs (AMD EPYC).", "phonopy, phonon dispersion from given force constants (8 atoms): 2 s on 4 vCPUs (AMD EPYC).", "Together these used 13 vCPU-hours."]}}